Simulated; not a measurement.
{"formula": "BaCaGa2", "space_group": "Pnma", "property": "Bader charges", "method": {"name": "r²SCAN, with Bader's analysis of the density", "program": "our DFT code", "known_error": "In our tests on over 100 crystals, our DFT code's and VASP's mean charges of an element differed by 0.01 e in the median, and by about 0.3 e at most, in perchlorates, where our DFT code's match a calculation with all the electrons."}, "notes": ["A Bader charge is not an oxidation state: in a salt it's usually smaller, and in an alloy it also counts how the atoms share the space.", "Our own script averages the atoms' charges, and gives any maximum of the density on a bond between two like atoms of a non-metal or metalloid to those atoms.", "Electrons between the atoms, as in an electride, count as an atom's unless the density has a maximum there."], "structure": {"cell": {"a": 8.317, "b": 7.397, "c": 8.348}, "sites": [["Ba", "4c", 0.0256, 0.25, 0.1722], ["Ca", "4c", 0.1787, 0.25, 0.6743], ["Ga", "8d", 0.1369, 0.5782, 0.4529]], "relaxed_in": "r²SCAN", "starting_structure": "a calculated one from the Alexandria database"}, "values": {"mean_charges_e": {"Ba": 1.18, "Ca": 1.31, "Ga": -1.25}, "mean_basin_volumes_Å3": {"Ba": 33.7, "Ca": 17.3, "Ga": 38.7}}, "ground_state": {"method": "r²SCAN", "program": "our DFT code", "energy_above_hull_meV_per_atom": 29, "magnetic_order": "none"}, "run_times": {"this_property": ["Our DFT code, r²SCAN single point with Bader charges (16 atoms, 180 k-points): 21 s on 16 vCPUs (AMD EPYC)."]}}